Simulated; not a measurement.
{"formula": "Ba4BiAsO", "space_group": "Cmcm", "property": "relaxed structure and formation energy", "method": {"name": "r²SCAN+rVV10", "program": "dft"}, "notes": ["A learned potential took the relaxation's first steps, and DFT finished it. No distortion of lower symmetry was looked for, except any that an order of spins or orbitals brings, so the crystal may be unstable against one.", "The values with spin–orbit coupling rest on a further run, with no atom moved. All the others leave it out.", "The hull is built from a list of measured and predicted phases of these elements, in the same method. Most of those were relaxed by a learned potential and then loosely by DFT, which in a few left the potential's cell as it was.", "Without spin–orbit coupling, which lowers free atoms of Tl, Pb, Bi and Po, the cohesive energy is too high.", "A label such as Ba1 counts that element's sites, in the structure's order.", "The formation energy is relative to bcc Ba, rhombohedral Bi, grey As and O₂ molecules.", "Its two gaps alone don't show whether spin–orbit coupling has inverted the bands.", "Without spin–orbit coupling, the gap in r²SCAN+rVV10 of a compound of Pb, Bi or Po can be far wider than the real one, as it is in PbTe and Bi₂Te₃.", "With spin–orbit coupling a gap in r²SCAN+rVV10 is usually too narrow, unless the bands are inverted, so it needn't be nearer the real one than the gap without."], "structure": {"cell": {"a": 7.333, "b": 18.042, "c": 7.379}, "sites": [["Ba", "4c", 0, 0.0649, 0.25], ["Ba", "4c", 0, 0.4143, 0.25], ["Ba", "8d", 0.25, 0.25, 0], ["Bi", "4c", 0, 0.6089, 0.25], ["As", "4c", 0, 0.8825, 0.25], ["O", "4c", 0, 0.2635, 0.25]], "relaxed_in": "r²SCAN+rVV10", "before_relaxation": {"source": "a calculated one from the Alexandria database", "space_group": "Cmcm", "cell": {"a": 7.456, "b": 18.315, "c": 7.51}, "sites": [["Ba", "4c", 0, 0.0626, 0.25], ["Ba", "4c", 0, 0.4144, 0.25], ["Ba", "8d", 0.25, 0.25, 0], ["Bi", "4c", 0, 0.6092, 0.25], ["As", "4c", 0, 0.8822, 0.25], ["O", "4c", 0, 0.2658, 0.25]]}}, "values": {"formation_energy_eV_per_atom": -1.754, "energy_above_hull_meV_per_atom": 19, "cohesive_energy_eV_per_atom": 4.23, "band_gap_eV": 0.89, "gap_is_direct": true, "least_direct_gap_eV": 0.89, "density_g_per_cm3": 5.78, "volume_Å3_per_atom": 34.87, "magnetic_order": "none", "formation_energy_with_spin_orbit_eV_per_atom": -1.747, "band_gap_with_spin_orbit_eV": 0.54, "least_direct_gap_with_spin_orbit_eV": 0.55, "dimensions_of_bonding": 3, "is_polar": false, "nearest_neighbours_Å": {"Ba–O": 2.61, "Ba–As": 3.29, "Ba–Bi": 3.51}, "neighbours": {"Ba1": "3 As (1 at 3.29 and 2 at 3.81 Å), 1 O at 3.58 Å and 2 Bi at 3.75 Å", "Ba2": "1 O at 2.72 Å, 3 Bi (1 at 3.51 and 2 at 3.71 Å) and 2 As at 3.71 Å", "Ba3": "2 O at 2.61 Å (180° apart), 2 As at 3.53 Å and 2 Bi at 3.64 Å", "Bi": "9 Ba at 3.51 to 3.75 Å", "As": "9 Ba at 3.29 to 3.81 Å", "O": "6 Ba (4 at 2.61, 1 at 2.72 and 1 at 3.58 Å)"}, "shortest_distances_of_other_pairs_Å": {"Ba–Ba": 3.67}, "lowest_mixture_of_other_formulas": [{"formula": "Ba4Bi2O", "space_group": "I4mm", "share_of_atoms": 0.5, "formation_energy_eV_per_atom": -1.729, "structure_is_from": "the Materials Project"}, {"formula": "Ba4As2O", "space_group": "I4mm", "share_of_atoms": 0.5, "formation_energy_eV_per_atom": -1.807, "structure_is_by_analogy": true}], "energy_above_that_mixture_meV_per_atom": 14}, "notes_on_the_results": {"notes": ["Through its 3 As and 1 O, Ba1 shares edges with 6 Ba, and corners with 17 Ba (Ba–As/O–Ba 81 to 180°). Through its 2 As and 1 O, Ba2 shares edges with 4 Ba, and corners with 13 Ba (Ba–As/O–Ba 81 to 180°). Through its 2 As and 2 O, Ba3 shares edges with 8 Ba, and corners with 10 Ba (Ba–O/As–Ba 95 to 169°). That count leaves out Bi.", "The crystal lies 19 meV per atom above another structure of this formula, one from OQMD in space group I4mm. That structure has a formation energy of −1.773 eV per atom and 35.1 Å³ per atom, and is listed with 7 atoms in its primitive cell. On its own mesh of k-points, that structure's gap is 1.0 eV in r²SCAN+rVV10 (a full calculation, which looks between those k-points, may find it up to 1 eV narrower, or closed).", "No moments survive from a start with parallel spins.", "The band gap is direct, at the zone-boundary point k = (0, 1, 0). Here k is in the reciprocal axes of the conventional cell."], "on_the_method": {"known_error": "On compounds with a large volume per atom in our tests, it missed measured formation enthalpies by 0.06 eV per atom and volumes by 1.7% on average. Its competing phases and elements may have used any of our builds. Put on one zero, their energies agreed within 0.13 meV per atom in nine of ten, but about one magnetic run in fifty ended in another state."}}, "run_times": {"relaxation_and_ground_state": ["The learned potential PET-MAD, first guess at the structure, which DFT may not use (14 atoms): 14 s on 4 vCPUs (AMD EPYC).", "r²SCAN+rVV10 single point, 3 runs (14 atoms): from 14 s (36 k-points) to 21 s (72 k-points) on 4 vCPUs (AMD EPYC), summing to 51 s.", "r²SCAN+rVV10 relaxation (14 atoms, 36 k-points, 6 steps): 15 s on 16 vCPUs (AMD EPYC).", "r²SCAN+rVV10 single point with band energies, 4 runs (14 atoms, 72 k-points): from 8 s (bands at 7 k-points) to 19 s (bands at 76 k-points) on 16 vCPUs (AMD EPYC), summing to 47 s.", "r²SCAN+rVV10+SOC single point with band energies, 2 runs (14 atoms, 36 k-points): 25 s (bands at 11 k-points) and 25 s (with a search for the band edges over many further k-points) on 16 vCPUs (AMD EPYC).", "Together these used 34 vCPU-minutes."]}}